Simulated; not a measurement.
{"film": "amorphous In–Zn oxide (In:Zn = 1:2)", "defect": "one F in place of an O", "series": "F atoms in place of O in amorphous In–Zn oxide (In:Zn = 1:2), from site to site", "method": "Plane-wave PAW DFT in our DFT code, at the one k-point (¼, ¼, ¼) and at the film's own fixed lattice. r²SCAN found the structures, with the middle of a smooth cutoff at 330 eV in the searches and then at 540 eV. HSE06, DD-PBE0 and HISS are single points at those structures, at 510 eV. DD-PBE0 has 1/ε∞ = 0.249 of exact exchange, by the film's calculated ε∞, and HISS is a double range-separated hybrid. An even number of electrons was relaxed without spin, and then tested for a lower magnetic state in r²SCAN, but not in the hybrids. \"HSE06, relaxed\" is no single point, but has each structure converged again in HSE06. At each charge DFT relaxed starting structures about the site. Where a first round of those gave a form of the wanted sort, with an even number of electrons, a learned potential proposed more. The lowest form of that sort was taken, which needn't be the lowest in the cell. Where hops were searched, it then settled, step by step, into any lower minimum that it reaches with its charge kept, either over less than 0.2 eV or, if that minimum is no hop away, by a way no higher than its lowest hop. The film wasn't annealed about it. At +1 it's the ion F⁻ at the chosen O's site, or within 2.5 Å of it. At −1, r²SCAN searched for a form that traps two further electrons on metals, of which one lies within 4.2 Å of that site or of the ion. Where there is none, or the level (+1/−1) lies over the conduction edge, it's a shallow donor as far as this search shows, and any such trap is at most metastable. Its starts had the ion at or beside its site, so that form and level are for an ion that has had no time to diffuse away. Parting into a neutral vacancy and a distant ion is often lower, and is estimated apart, where both were calculated. That adds the vacancy's formation energy to that of the added ion that is its cell's lowest in r²SCAN, with no interaction or barrier. Charge 0 wasn't searched, since all three traps of one electron that we tested gave it to the band in a larger cell. A formation energy has the Fermi level at the same method's conduction edge, counts F from ½F₂ and O from ½O₂ at rest, and has Kumagai and Oba's correction for a charge's images. A level (q/q′) is the Fermi level at which those charges' lowest forms tie. Unless they say otherwise, levels are counted from the same method's conduction edge in the perfect cell, with its atoms at rest, so a positive one is in the band. The valence edge is that cell's highest filled level, and a level under it means that the holes would rather be in the band. Two charges' forms may lie at different places, and what is calculated from both then includes the energy of that move. The edges are from a 2×2×2 mesh through Γ. Electrons that spread over more than a quarter of the atoms are the band's, and give no value. Atoms' charges and spins, lengths and harmonic wavenumbers are r²SCAN's, the last with all but the defect's own atoms held. A free energy adds the ideal gases, those atoms' modes and an O₂'s spin states, less the chosen O's three modes for each O of the film that those atoms include or replace, and no other change in the film's vibrations or edges. To see whether the glass itself had relaxed, each of r²SCAN's forms was undone and relaxed, which can miss a gain. A form one hop away wasn't, and may include one. It's the end of a hop that was recorded, and others may end lower. In, Ga and Zn count as bonded to O, F or N within 2.65, 2.35 and 2.5 Å, and to Cl within 0.35 more. Two anions are bonded within 2.1 Å, or 2.3 with Cl. A metal's count of O leaves out an added O₂. Its bond to O is broken or made if it passes that length by 0.15 Å on both sides. Coordinates are in Å from the middle of the defect's anions, or from the O that has most of a lone hole, as are a form's distances to the chosen site and to other forms. The film's change leaves out any atom that is added or taken out, with its bonds.", "film's_making": "The film is modelled by 7 cubic, periodic and stoichiometric cells of 156 atoms, with no surface and no hydrogen of their own. A learned potential cooled each from a melt, at 10 K/ps from 1,900 to 700 K, at no pressure. 1 more of this film's cells was dropped for beginning to crystallise. r²SCAN relaxed the cells to zero pressure, though a cube keeps a shear stress of about 1 GPa, and aged them: it put a vacancy (neutral, and +2) or a proton at each O, or a hydride beside each metal atom, relaxed, undid that and relaxed again, and kept any form that was over 0.04 eV lower with no O–O or metal–metal bond. A wider search can still find lower ones. A sputtered or ALD film isn't made so, and its structure may differ.", "known_errors": "At 30 sites of ten such defects in three compositions, r²SCAN's search was repeated with up to twice the starts and other random shakes. Of their 55 forms, 51 kept their energy within 0.05 eV. The other four differed by 0.3 to 0.5 eV (20 to 35% of r²SCAN's mean gap), two each way, so a search can miss a lower form. The two that fell were among the five traps beside F or Cl, so the level (+1/−1) may well be too high, there by 0.15 eV. In cells four times as large, relaxed again in r²SCAN at the lower cutoff and with no new search, 55 formation energies moved by 0.13 eV, and 39 levels by 0.12 (root mean squares; both about 9% of that gap). Those of charged added O, of two holes and of two trapped electrons moved by up to 0.5. At the same structures, 16 r²SCAN levels differed in VASP by 0.04 eV, and 47 formation energies by 0.08 (root mean squares; 3 and 6% of that gap). From each method's conduction edge, 27 two-electron levels of added O, and of N, F or Cl in an O's place, lay on average 0.60 eV higher in r²SCAN than in the RPA with G₀W₀'s edge, and 0.42 higher in HSE06 (20 and 14% of G₀W₀'s gap). DD-PBE0's and HISS's differed from the RPA's by 2 and 4% of it (root mean squares).", "lab_check": "No energy or level of this defect in an amorphous film was compared with a measurement, so those and their trends with composition are unchecked. In crystals, the enthalpies of making ZnF₂ and GaF₃ from their metals' oxides and F₂, with O₂ given off, were compared with measured ones, at 298 K and with r²SCAN's harmonic modes. HSE06's were 2.5% off (0.05 eV for each F; a root mean square), within our bar of 0.2 eV, r²SCAN's and DD-PBE0's 3%, and HISS's 6%. In crystalline In₂O₃ and ZnO, r²SCAN's search found no form that traps further electrons. That agrees with measured films of In₂O₃ and (Mg,Zn)O, in which F is a shallow donor, though most of their F gives no carrier. HSE06's gap of amorphous InGaZnO₄ is 21% under measured ones, and DD-PBE0's and HISS's are 8 to 9% over.", "cell": {"atoms": "In24 Zn48 O84", "side_Å": 12.48, "film's_density_g/cm³": 6.17}, "site": "cell 4, site 146 (In2Zn), an O that was chosen at random, apart from its cell's others", "that_O_in_the_perfect_film": {"its_metals_(and_how_many_O_each_has)": "Zn at 1.88 Å (4 O), In at 2.03 Å (5 O), In at 2.05 Å (5 O)", "Bader_charge_e": -1.28, "electron's_potential_energy_over_the_mean_at_O_eV": -0.01, "atoms_within_3.5_Å_of_it_xyz": "O 0.00 0.00 0.00; Zn 1.03 1.29 0.90; In -1.65 0.83 -0.84; In 0.26 -1.97 0.49; O 2.27 1.81 -0.53; O -1.54 -2.46 -0.55; O 2.42 -1.74 0.01; O -0.49 2.00 -2.31; O -3.09 -0.13 0.65; O 1.78 0.67 2.59; In 3.08 -0.05 -1.05; O 0.35 -1.95 2.65; O 0.50 3.03 1.59; O -2.48 -0.25 -2.42"}, "cell's_gap_eV": {"r²SCAN": 0.91, "HSE06": 2.02, "DD-PBE0": 2.7, "HISS": 2.91, "HSE06, relaxed": 2.09}, "calculated_static_permittivity_in_the_correction": 14.1, "charges": [{"charge": "+1", "starting_structures": "26", "it_is": "a fluoride ion", "its_anions": [{"atom": "F", "its_metals_(and_how_many_O_each_has)": "Zn at 1.99 Å (3 O), In at 2.13 Å (4 O), In at 2.26 Å (4 O)", "Bader_charge_e": -0.79}], "from_the_chosen_site_Å": 0.31, "film's_change": {"furthest_move": "Zn by 0.70 Å", "move_over_0.5_Å": "1 Zn", "bonds_broken": "1 Zn–O", "bonds_made": "1 Zn–O"}, "atoms_within_3.5_Å_xyz": "F 0.00 0.00 0.00; Zn 1.29 1.37 0.65; In -1.61 0.85 -1.11; In 0.44 -2.19 0.36; O -1.32 -2.30 -0.80; O -2.94 -0.10 0.38; O 2.46 -1.70 -0.24; O 2.36 1.73 -0.86; O 1.88 0.68 2.32; O -0.34 1.90 -2.51; O 0.56 -2.02 2.46; O 0.61 3.03 1.33", "its_own_atoms'_wavenumbers_cm⁻¹": [401, 342, 120], "formation_energy_eV": {"r²SCAN": -1.11, "HSE06": -0.87, "DD-PBE0": -0.58, "HISS": -0.52, "HSE06, relaxed": -0.83}, "of_which_the_images'_correction_in_r²SCAN_eV": 0.12, "to_add_for_a_free_energy_eV": {"against": "1 bar of F₂ and 0.2 bar of O₂", "100 °C": -0.06, "250 °C": -0.09}}, {"charge": "−1", "starting_structures": "39, of which 24 shared their charge with a band, or had no bond to hold it", "it_is": "a fluoride ion, with two electrons trapped near it", "its_anions": [{"atom": "F", "its_metals_(and_how_many_O_each_has)": "Zn at 2.16 Å (4 O), In at 2.22 Å (4 O), In at 2.40 Å (5 O)", "Bader_charge_e": -0.82}], "trapped_electrons": {"of_the_highest_filled_level": "In with 4 O has 16% (and gains 0.58 e), Zn with 3 O has 15% (and gains 0.41 e)", "closest_of_those_metals": "In–Zn at 2.60 Å, against 3.23 in the perfect film"}, "from_the_chosen_site_Å": 1.76, "film's_change": {"furthest_move": "O by 0.88 Å", "move_over_0.5_Å": "2 O", "bonds_broken": "1 In–O and 1 Zn–O", "bonds_made": "1 In–O"}, "atoms_within_3.5_Å_xyz": "F 0.00 0.00 0.00; Zn 0.89 -0.54 -1.90; In -0.42 -1.06 1.90; In 2.29 0.63 0.36; O 1.77 -1.02 1.57; O -0.96 -0.76 -2.35; In -2.08 1.55 0.83; O 1.68 1.30 -1.81; O -2.25 -1.57 0.97; O 1.56 -2.24 -1.20; O 1.45 2.46 0.92; Zn 0.05 1.98 2.27; In -2.39 -1.53 -1.10; Zn 0.87 2.85 -0.97; O -1.13 2.82 -0.84; O -3.07 0.62 -0.86; Zn 1.68 -2.89 0.59", "its_own_atoms'_wavenumbers_cm⁻¹": [335, 232, 201], "trapped_electrons'_Kohn–Sham_level_from_the_conduction_edge_eV": {"r²SCAN": -0.23, "HSE06": -0.86, "DD-PBE0": -1.51, "HISS": -1.4, "HSE06, relaxed": -0.93}, "formation_energy_eV": {"r²SCAN": 0.12, "HSE06": 0.02, "DD-PBE0": -0.28, "HISS": -0.17, "HSE06, relaxed": 0.0}, "of_which_the_images'_correction_in_r²SCAN_eV": 0.07, "to_add_for_a_free_energy_eV": {"against": "1 bar of F₂ and 0.2 bar of O₂", "100 °C": -0.07}}], "between_the_charges'_forms_in_r²SCAN_Å": {"+1 and −1": 2.0}, "levels_from_the_conduction_edge_eV": {"(+1/−1)": {"r²SCAN": 0.62, "HSE06": 0.45, "DD-PBE0": 0.15, "HISS": 0.18, "HSE06, relaxed": 0.41}}, "stablest_of_these_charges_at_the_conduction_edge,_before_any_hop": {"r²SCAN": "+1", "HSE06": "+1", "DD-PBE0": "+1", "HISS": "+1", "HSE06, relaxed": "+1"}, "those_methods_agree_on_it": true, "formation_energy_of_this_site's_bare_vacancy,_before_any_settling_elsewhere,_by_charge_eV": {"+2": {"r²SCAN": 3.68, "HSE06": 3.87, "DD-PBE0": 4.48, "HISS": 4.87, "HSE06, relaxed": 3.96}, "0": {"r²SCAN": 3.03, "HSE06": 2.81, "DD-PBE0": 2.83, "HISS": 3.22, "HSE06, relaxed": 2.82}}, "energy_of_filling_it_from_½F₂,_with_electrons_at_the_conduction_edge_eV": {"from charge 0 to +1": {"r²SCAN": -4.14, "HSE06": -3.69, "DD-PBE0": -3.4, "HISS": -3.73, "HSE06, relaxed": -3.65}, "from charge +2 to +1": {"r²SCAN": -4.79, "HSE06": -4.74, "DD-PBE0": -5.06, "HISS": -5.39, "HSE06, relaxed": -4.79}}, "if_it_parts_into_that_vacancy_and_a_distant_ion": {"added_ions_compared_in_this_cell": 2, "formation_energy_of_the_lowest_at_−1_eV": {"r²SCAN": -3.07, "HSE06": -2.92, "DD-PBE0": -3.24, "HISS": -3.45, "HSE06, relaxed": -2.94}, "its_sum_with_the_neutral_vacancy's_eV": {"r²SCAN": -0.04, "HSE06": -0.11, "DD-PBE0": -0.41, "HISS": -0.23, "HSE06, relaxed": -0.11}, "that_sum_over_the_searched_form_at_−1_eV": {"r²SCAN": -0.16, "HSE06": -0.13, "DD-PBE0": -0.13, "HISS": -0.06, "HSE06, relaxed": -0.11}, "level_(+1/−1)_with_that_sum,_from_the_conduction_edge_eV": {"r²SCAN": 0.54, "HSE06": 0.38, "DD-PBE0": 0.08, "HISS": 0.14, "HSE06, relaxed": 0.36}}, "notes": ["At charge −1, in r²SCAN, the highest filled level lies over the conduction edge or within 0.3 eV of it, so in a larger cell the band may take its electrons.", "In r²SCAN, HSE06, DD-PBE0, HISS and relaxed HSE06 it's a shallow donor here, unless the ion can leave its site behind, and this form at −1 is at most metastable."], "note_on_the_runs": "A run of rough relaxations has up to four, with the time of all and the steps of the longest.", "run_times": ["rough r²SCAN relaxations of a search, in our DFT code, 22 runs (156 atoms): 120 to 1,117 s each on 4 vCPUs (AMD EPYC, Intel Xeon).", "relaxations with a learned potential, and not DFT (156 atoms): 5 s on one shared H100.", "r²SCAN relaxation and single point, in our DFT code, 3 runs (156 atoms): 162 to 503 s each on 8 vCPUs (AMD EPYC, Intel Xeon).", "single points in HSE06, DD-PBE0, HISS, with the search for lower states, in our DFT code, 2 runs (156 atoms): 39 s each on one H100.", "HSE06 relaxation and single point, in our DFT code, 2 runs (156 atoms): 22 to 23 s each on one H100.", "r²SCAN force constants by finite differences, in our DFT code, 3 runs (156 atoms): 174 to 181 s each on 8 vCPUs (AMD EPYC).", "the molecule F₂ in each method, with its modes, in our DFT code (2 atoms): 186 s on 8 vCPUs (AMD EPYC).", "the molecule O₂ in each method, in our DFT code (2 atoms): 65 s on one H200.", "rough r²SCAN relaxations of a search, in our DFT code (156 atoms): 7 s on one H200.", "r²SCAN relaxation and single point, in our DFT code (156 atoms): 18 s on one H200.", "single points in HSE06, DD-PBE0, HISS, with the search for lower states, in our DFT code (156 atoms): 35 s on one H200.", "HSE06 relaxation and single point, in our DFT code (156 atoms): 27 s on one H200.", "single points in r²SCAN, HSE06, DD-PBE0, HISS, with the search for lower states, in our DFT code (156 atoms): 111 s on one H200.", "single points in HSE06, with the search for lower states, in our DFT code (156 atoms): 34 s on one H200."]}